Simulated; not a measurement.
{"formula": "CuZn2", "space_group": "Cmcm", "property": "optical response and colour of a metal", "method": {"name": "r²SCAN", "program": "dft", "known_error": "In our tests on 21 metals, its reflectance near 633 nm missed the measured one by 4 percentage points in the median, but by 19 to 28 in copper, TiN and AuAl₂, and in an earlier test by 38 in VN."}, "notes": ["The spectrum is that of independent particles, without local fields or spin–orbit coupling. The free electrons' damping isn't calculated, but taken as 0.1 eV. The transitions between bands are smeared by 0.1 eV, and their lifetimes, which would smooth peaks and dips, are left out.", "A reflectance is a flat surface's at normal incidence, and the colour is that of its mirror reflection in daylight. They and ε are means over polarisations. The film is free-standing and has that mean ε, and the sunlight is AM1.5G. The sphere is far smaller than the wavelength, and a value for a range is a mean over photon energy. The dip is the lowest clear local minimum from 390 to 750 nm, and its place is only rough.", "r²SCAN puts the filled d bands of Cu too high, so any transitions from them begin too low, in a true metal by some tenths of an eV.", "The lowest plasmon is taken as the first energy at which ε₁ rises through zero with an ε₂ under 2, or under 5 if that zero is sharp. The strongest peak of energy loss can lie far higher. Over 8 eV ε₁ often grazes zero, so the plasmon can be many eV wide, and another zero could have counted. Its energy hasn't been tested against measurement."], "values": {"unscreened_plasma_energy_of_free_electrons_eV": 9.15, "least_unscreened_plasma_energy_over_polarisations_eV": 8.86, "polarisation_of_plasmon_and_onset": "none, as they are those of the mean ε", "lowest_plasmon_eV": 12.29, "interband_onset_eV": null, "reflectance_percent": {"450 nm": 63, "550 nm": 52, "633 nm": 64, "650 nm": 74}, "permittivity_at_633_nm": {"ε1": -6.1, "ε2": 6.6}, "dip_in_reflectance": {"wavelength_nm": 600, "reflectance_percent": 41}, "interband_ε2": {"0.5 eV": 46, "0.75 eV": 14, "1 eV": 7.8, "1.25 eV": 4.6, "1.5 eV": 4.7, "2 eV": 6.2, "3 eV": 18, "5 eV": 4.3}, "plasmonic_quality_−ε1/ε2_at_633_nm": 0.93, "colour_CIELAB": {"L*": 77, "a*": 2, "b*": -10, "C*": 11}, "sunlight_absorbed_by_an_opaque_piece_percent": 22, "daylight_through_a_10_nm_film_percent": 28, "width_of_hyperbolic_range_eV": 0.0, "absorption_of_a_small_sphere_in_water_um2_per_um3": {"400 to 700 nm": 15, "700 to 1350 nm": 1.6}, "mean_interband_ε2_from_800_to_2500_nm": 12}, "structure": {"cell": {"a": 2.656, "b": 13.875, "c": 4.232}, "sites": [["Cu", "4c", 0, 0.0562, 0.25], ["Zn", "4c", 0, 0.3981, 0.25], ["Zn", "4c", 0, 0.7176, 0.25]], "relaxed_in": "r²SCAN", "starting_structure": "a calculated one from the Open Quantum Materials Database"}, "ground_state": {"method": "r²SCAN", "program": "dft", "energy_above_hull_meV_per_atom": 34, "magnetic_order": "none"}, "notes_on_the_results": {"notes": ["The free electrons' plasma energy is 9.15 eV (8.9 along a, 9.4 along b and 9.2 along c). The mean ε₁ first rises through zero at 2.08 eV, but with an ε₂ of 9.8 that is too damped to count as a plasmon. The lowest zero that is sharp, or has little loss, is the plasmon at 12.29 eV.", "Up to 8 eV, the mean ε₂ of the transitions between bands has a local peak of 22 at 2.5 eV. It is already over 1 at 0.3 eV, the lowest energy that is looked at, so no onset is given. A clear window, in which it stays under 1 just above the plasmon, is looked for only where the plasmon lies under 5 eV.", "At 633 nm, by axis, ε is −6.4 + 3.4i along a, −4.2 + 4.6i along b and −7.8 + 12i along c. Depending on the polarisation, it reflects 73% along a, 56% along b and 62% along c, a contrast of 16 points by the unrounded values.", "Between 0.5 and 5 eV, a small sphere of it in water absorbs with its most prominent peak at 1.99 eV, where its cross-section for each volume is 35 μm² per μm³ and ε is −4.6 + 3.9i for the polarisation that absorbs most. By 5 eV that cross-section has risen further, to 103. The sphere's plasmon needs ε₁ near −3.5 and a small ε₂.", "From 2.03 eV to 2.39 eV, ε₁ is negative for one polarisation and positive for another. But to count as hyperbolic it has to be larger in size than ε₂ in both, and no such range is 0.05 eV wide. Within that stretch it comes nearest at 2.06 eV, where ε is −0.60 + 6.1i along a, 2.3 + 8.4i along b and −4.0 + 13i along c.", "The remaining notes are on the crystal's structure and ground state.", "Another structure of this formula, one from Alexandria in space group Pnma, lies 10 meV per atom below the crystal."]}, "run_times": {"this_property": ["r²SCAN single point with independent-particle optics (6 atoms, 800 k-points, 400-point k-mesh for the optics, 70 bands, k·p interpolation between the k-points): 84 s on 4 vCPUs (Intel Xeon)."]}}